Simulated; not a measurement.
{"formula": "Ta3FeRu2", "space_group": "Cmmm", "property": "orbital make-up of the electronic states", "method": {"name": "r²SCAN, with Löwdin's projections of the states", "program": "our DFT code", "known_error": "In our tests on 61 crystals, our DFT code and VASP agreed within 0.05 eV on a centre and 1 point on a share nine times in ten, but another choice of orbitals often changes a share by 10 to 60% of itself, and typically moves a centre by 0.1 eV, or by 0.3 for an early metal's d and 0.7 for a metal's p."}, "notes": ["Our DFT code projects the states on free atoms' orbitals, made orthogonal by Löwdin's method, and our own script averages over energy, so counts and shares are approximate.", "A shell's centre is the mean energy of the middle 80% of its filled states, over all its element's atoms, and its marks are the means around their 10% and 90% points. Its count includes its share of the bonds, so a formally empty shell has one too.", "Energies are from the Fermi level, and states are counted down to −12 eV, or −17 for Ta 5d. A shell may have gaps between its marks, so its centre is a mean and needn't be a level. Weight in a distant band can pull a mark far out, and the centre too.", "Densities of states are of both spins, and are converged to about 5%, except beside narrow peaks and in dips. Those at the Fermi level are averaged over about 0.1 eV, so beside a steep edge they take in its tail.", "The rest of the states lies in shells that aren't named, such as most elements' outer s, or in no orbital, as between the atoms. Most metals' empty p shells aren't projected on, so their neighbours' counts and shares take in part of that weight.", "These states are calculated without spin–orbit coupling, which would split Ta 5d.", "The remaining notes are on the crystal's structure and ground state.", "r²SCAN puts the magnetic metals Cr, Fe and Co too low in energy beside many of their compounds, so one that has been made can seem unstable, most of all where that element is among its competing phases.", "r²SCAN can give a metal moments that are too large, or that the real one lacks, and can choose the wrong order."], "caution": "The crystal's structure or ground state is in some doubt; see the notes after the results.", "values": {"filled_shells": {"Ta 5d": {"electrons_per_atom": 3.9, "centre_eV": -3.31, "lower_mark_eV": -5.5, "upper_mark_eV": -0.9}, "Fe 3d": {"electrons_per_atom": 6.8, "centre_eV": -2.42, "lower_mark_eV": -4.3, "upper_mark_eV": -0.9}, "Ru 4d": {"electrons_per_atom": 7.3, "centre_eV": -3.68, "lower_mark_eV": -5.5, "upper_mark_eV": -1.9}}, "states_at_the_fermi_level_per_eV_per_atom": 0.47, "mean_states_per_eV_per_atom_in_ranges_from_the_fermi_level": {"−1.5 to 0 eV": 0.6, "−0.3 to 0 eV": 0.43, "0 to 0.3 eV": 0.74, "0 to 1.5 eV": 1.19}, "shares_at_the_fermi_level_percent": {"Ta 5d": 52, "Ru 4d": 27, "Fe 3d": 10, "the rest": 11}, "states_at_the_fermi_level_per_eV_per_atom_of_its_element": {"Ta 5d": 0.49, "Fe 3d": 0.28, "Ru 4d": 0.38}}, "structure": {"cell": {"a": 4.45, "b": 13.373, "c": 3.097}, "sites": [["Ta", "2a", 0, 0, 0], ["Ta", "4i", 0, 0.3394, 0], ["Fe", "2c", 0.5, 0, 0.5], ["Ru", "4j", 0, 0.1694, 0.5]], "relaxed_in": "r²SCAN", "starting_structure": "a calculated one, made by putting other elements into a structure from the Materials Project or the Crystallography Open Database and relaxing it with the learned potential PET-OMat"}, "ground_state": {"method": "r²SCAN", "program": "our DFT code", "energy_above_hull_meV_per_atom": 20, "magnetic_order": "ferromagnetic", "kind_of_order_is_decided_in_this_method": false}, "notes_on_the_results": {"notes": ["Within 1.5 eV of the Fermi level the density of states, per eV and atom and averaged over about 0.1 eV, is highest (1.36) at +1.25 eV. Within 1.5 eV of the Fermi level it is lowest (0.42) at −0.10 eV.", "The remaining notes are on the crystal's structure and ground state.", "The magnetic order is undecided, since the lowest states are too close to rank with confidence."]}, "run_times": {"this_property": ["Our DFT code, r²SCAN single point with density of states (6 atoms, 891 k-points, 5,376-point k-mesh for the density of states, spin-polarised): 52 s on 16 vCPUs (AMD EPYC)."]}}